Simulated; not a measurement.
{"material": "amorphous As₇S₆₉Se₂₄", "nominal_atomic_percent": {"As": 7.0, "S": 69.0, "Se": 24.0}, "how_its_cells_were_made": "A learned potential (a NEP) cooled 6 melts of about 100 atoms (starting temperature 1200 K) at 0.7 K/ps, under 0.3 GPa, and another, PET-MAD, annealed them. VASP, in r²SCAN+rVV10 without spin, then relaxed each glass's atoms and volume at 0 K. The melts were cooled under a load, which was chosen to bring six trial glasses near their measured densities. So fast a quench leaves more disorder than a real glass has, and the composition may really crystallise or unmix.", "cell": "Number 3 of 6. One cell's values scatter about the glass's.", "atoms_in_the_cell": {"As": 6, "S": 68, "Se": 24}, "structure": {"method": "A learned potential's quench, last relaxed in r²SCAN+rVV10 by our DFT code.", "cubic_cell_side_angstrom": 13.994, "positions_angstrom": {"As": [[1.21, 6.02, 9.11], [5.81, 4.82, 13.0], [8.8, 10.19, 9.22], [11.31, 0.21, 11.68], [11.28, 8.18, 1.45], [12.6, 11.79, 8.32]], "S": [[3.44, 7.65, 1.95], [13.75, 4.91, 13.9], [0.19, 8.93, 10.63], [6.86, 5.86, 3.61], [8.75, 3.22, 13.45], [9.47, 5.52, 6.57], [4.27, 13.89, 1.11], [0.39, 6.86, 11.06], [1.49, 0.82, 13.19], [10.03, 6.58, 2.48], [12.47, 3.4, 8.66], [6.71, 0.6, 7.45], [13.03, 12.79, 6.31], [3.87, 12.32, 8.33], [11.32, 6.11, 4.05], [13.0, 4.16, 6.83], [11.74, 5.25, 13.56], [2.03, 3.62, 11.32], [8.8, 12.49, 13.01], [9.3, 12.39, 9.63], [7.43, 1.48, 3.9], [1.03, 3.64, 6.57], [10.55, 9.47, 10.5], [13.04, 12.77, 11.39], [5.64, 2.26, 3.34], [1.37, 2.91, 4.71], [13.66, 1.18, 0.07], [3.36, 11.1, 0.88], [12.42, 1.97, 12.63], [2.7, 7.93, 5.78], [3.33, 0.38, 5.57], [6.14, 2.82, 10.27], [5.79, 9.54, 6.64], [4.11, 10.32, 11.66], [6.26, 12.23, 4.83], [2.23, 7.81, 0.39], [5.28, 9.75, 10.19], [2.99, 12.65, 2.19], [0.85, 9.95, 12.2], [11.47, 7.24, 13.32], [7.81, 4.87, 0.16], [4.79, 10.86, 5.44], [11.31, 1.69, 8.5], [0.45, 11.54, 5.58], [9.57, 9.43, 0.61], [9.38, 2.26, 8.93], [10.46, 12.58, 7.94], [13.95, 11.36, 1.11], [4.97, 3.38, 4.98], [8.47, 6.35, 8.1], [13.69, 13.39, 9.53], [6.04, 13.03, 1.5], [0.12, 7.43, 7.59], [3.25, 7.03, 9.05], [11.16, 7.77, 9.53], [4.05, 12.53, 11.74], [10.58, 13.3, 13.64], [10.54, 12.59, 4.11], [10.77, 7.05, 5.75], [2.62, 2.32, 9.87], [12.08, 1.62, 3.55], [6.52, 4.68, 5.29], [1.57, 0.82, 4.67], [6.64, 4.71, 10.88], [6.1, 7.73, 3.84], [9.1, 12.41, 2.68], [13.43, 10.09, 4.44], [1.6, 8.8, 7.2]], "Se": [[9.76, 6.13, 9.94], [0.72, 9.91, 2.7], [8.18, 2.18, 7.04], [0.76, 5.97, 3.35], [5.47, 10.74, 1.27], [3.33, 7.01, 12.5], [5.15, 13.13, 10.0], [7.39, 9.47, 11.01], [5.56, 7.19, 13.12], [7.59, 0.2, 12.25], [12.27, 13.49, 3.04], [7.38, 1.52, 0.16], [2.46, 13.79, 7.62], [10.56, 2.41, 2.11], [13.94, 4.23, 1.99], [8.65, 10.26, 2.45], [7.48, 12.69, 6.57], [3.87, 6.33, 7.1], [4.45, 3.07, 8.86], [12.97, 10.24, 13.54], [7.39, 8.72, 5.38], [8.93, 3.16, 3.57], [2.71, 2.66, 13.23], [3.06, 5.69, 3.02]]}}, "density": {"method": "The volume that VASP's r²SCAN+rVV10 gave after the learned potential's quench.", "known_error": "It was about 4% under the measured density in 32 chalcogenide glasses and films.", "g_per_cm3": 2.74}, "thermal_conductivity": {"method": "Calculated by the harmonic theory of Allen and Feldman, in r²SCAN+rVV10 without spin, by our plane-wave PAW DFT code. That relaxed the cell's atoms again at its volume, to 0.003 eV/Å, and found its force constants by perturbation theory, at 300 eV and Γ. They were interpolated to 4×4×4 wavevectors, with the long-ranged forces of the Born charges. A mode's diffusivity sums its couplings to the others by the heat flux, and we gave that sum's delta function a Gaussian's standard deviation of 0.54 meV, which is four spacings of the lower half of the modes. The modes have Bose–Einstein statistics, and the structure is frozen at every temperature. Anharmonicity, the long free paths of sound waves, any electrons' heat and a film's interfaces are left out.", "known_error": "It usually reads low, and it failed its check on changes. For about 35 chalcogenide glasses and films at room temperature, it gave a median of about 0.75 of the measured value, and 0.6 to 1.15 for eight in ten. Most bulk selenides read about 0.7, as did Ge₂Sb₂Te₅, the best-measured film, while one laboratory's films and two Te-rich glasses mostly read high. It followed the changes among bulk Ge–Ga–Se glasses, but among like tellurides it did worse than assuming none. Other temperatures are unchecked, and many such glasses soften or crystallise below 600 K.", "cautions": ["Some of these results are doubtful; see the notes after them."], "at_300_k_w_per_m_k": 0.143, "along_x_y_and_z_at_300_k_w_per_m_k": [0.145, 0.146, 0.138], "by_temperature_w_per_m_k": {"100 K": 0.132, "150 K": 0.138, "200 K": 0.141, "250 K": 0.142, "300 K": 0.143, "400 K": 0.144, "500 K": 0.144, "600 K": 0.144}, "notes_on_the_results": {"cautions": ["In this cell, some interpolated modes away from Γ are imaginary, and are left out."]}}, "dielectric_response": {"method": "Perturbation theory in r²SCAN+rVV10 by our DFT code, on one shifted k-point, with the ions' part from the harmonic modes at Γ. One soft mode can dominate that part in a cell.", "known_error": "These weren't checked against measurements, and defect levels in a quenched cell's gap can inflate them. In 99 chalcogenide cells the electronic constant was a median 6% above that of a method in VASP, and the static one 9%.", "electronic_dielectric_constant": 5.27, "static_dielectric_constant": 5.8, "mean_born_charges_e": {"As": 1.42, "S": -0.17, "Se": 0.14}}, "run_times": ["r²SCAN+rVV10 relaxation, perturbation theory with a field and Allen–Feldman sums in our DFT code (98 atoms): 587 s on 16 vCPUs (AMD EPYC)."]}